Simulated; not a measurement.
{"material": "amorphous Hf₁O₁.₇₁N₀.₁₉ on monolayer MoSe₂", "family": "amorphous insulators on monolayer channels", "design": {"channel": "MoSe2", "host": "Hf", "guest": null, "share": 0.3, "nitrogen": 0.1}, "what": "one periodic stack of amorphous Hf₁O₁.₇₁N₀.₁₉ and monolayer MoSe₂, with two interfaces", "formula": "Hf41Mo12H8N8O74Se24", "method": "A stack is periodic, with one perfect trigonal prismatic sheet of 12 formula units between the two faces of a film of the insulator. The film was melted and quenched alone by the learned potential PET-MAD, with every mass set to 25 u, and four hydrogens on each face, which extra anions balance (two H₂O in an oxide). Restraints kept it within 21 Å, the anions apart, and each hydrogen on an anion near its face. That potential, with D3's dispersion, laid the sheet on the film and set the stack's height. Then r²SCAN+rVV10 relaxed its atoms for up to about eight steps at Γ, and r²SCAN at one other k-point lined up the sheet and the film's middle by the potentials at their atoms. The insulator's edges are medians over 6 cells of the glass alone, which PET-MAD quenched and r²SCAN relaxed. They are from PBE0 with 1/ε∞ of exact exchange, in one snapshot of PET-MAD's zero-point and 300 K vibrations. The sheet is cut from the 2H crystal, as r²SCAN+rVV10 relaxes that. Its edges are the free sheet's in HSE06, each moved as spin–orbit coupling moves r²SCAN's. The code is our DFT code, but for the crystal, the spin–orbit shifts and the glass's ε∞, which are VASP's.", "check_against_measurements": {"summary": "This method failed its check, against 20 barriers for holes by photoemission on MoS₂ and WS₂ of one or more layers. A change of insulator was 1.31 eV off (root mean square), where 0.5 was allowed and predicting no change gives 1.28. The values were 1.0 eV off, and the worst, one each of TiO₂ and ZnO, 2.5 eV. Three changes of channel on silica were 0.95 eV off, against 0.57. Six conduction edges by internal photoemission were from 0.4 eV too low to 1.4 eV too high. These figures are from before hydrogen was tethered to the anions in the melt. The channel's gap, which the barrier for electrons subtracts, is unchecked, as are the density, the permittivity and the bonds.", "properties": {}}, "caveats": ["The barriers rest on the dipoles of the film's faces, which the potential and the assumed amount of hydrogen set, and the standard errors leave that out. The potential feels no long-range field, and nothing keeps a film unpolarised. So a stack's barriers are for the film's middle, between faces whose own can differ by 2 eV. An insulator that is grown on a sheet may meet it quite differently, and its screening of the sheet's gap isn't included.", "A stack has a gap if r²SCAN gives it over 0.3 eV at its one k-point. The others are averaged in, and the mean is unsound if they are the majority.", "By our own rule, a cell is partly crystallised if its cations' strongest Bragg peak is over half a perfect crystal's. Glassy ones have 0.15 to 0.4 of it, and some lie between.", "The hybrid's gaps of these glasses can miss those of real films by about 2 eV either way. Silica's is 9.9 eV against a measured 8.9 (Afanas'ev and Stesmans, 2000).", "The quick quench leaves defects in some films, such as molecules of water, or silicon with under four anions."], "this_stack": {"electron_barrier_ev": 2.237, "hole_barrier_ev": 1.257, "r2scan_gap_at_one_k_point_ev": 2.0}, "mean_of_all_stacks": {"electron_barrier_ev": 1.956, "hole_barrier_ev": 1.54, "percent_with_a_gap": 100.0}, "partly_crystallised": false, "strongest_bragg_peak_of_the_cations": 0.331, "closest_pair_across_without_hydrogen": {"atoms": "Se–O", "angstrom": 3.09}, "hydrogens_on_no_anion": 0, "oxygens_with_two_or_more_hydrogens": 0, "quench_ps": 13.8, "structure_from_learned_potential": {"lattice_angstrom": [[11.46, 0.0, 0.0], [-5.73, 9.924, 0.0], [0.0, 0.0, 23.751]], "sites_fractional": [["Mo", 0.1409, 0.6528, 0.0679], ["Se", 0.8074, 0.3199, 0.9965], ["Se", 0.8086, 0.3199, 0.1359], ["Mo", 0.3075, 0.9867, 0.0672], ["Se", 0.9759, 0.6534, 0.9974], ["Se", 0.974, 0.6536, 0.1369], ["Mo", 0.1424, 0.1538, 0.0661], ["Se", 0.8088, 0.8193, 0.997], ["Se", 0.81, 0.822, 0.1366], ["Mo", 0.3094, 0.4868, 0.0678], ["Se", 0.9748, 0.153, 0.9963], ["Se", 0.9737, 0.152, 0.1343], ["Mo", 0.476, 0.8214, 0.0687], ["Se", 0.1432, 0.4877, 0.9978], ["Se", 0.1406, 0.4848, 0.1369], ["Mo", 0.4755, 0.3217, 0.0663], ["Se", 0.1423, 0.9866, 0.9968], ["Se", 0.1411, 0.9879, 0.1364], ["Mo", 0.6441, 0.6537, 0.0678], ["Se", 0.3091, 0.3219, 0.9967], ["Se", 0.3082, 0.3193, 0.1366], ["Mo", 0.8074, 0.9858, 0.066], ["Se", 0.4781, 0.6562, 0.0002], ["Se", 0.4765, 0.6535, 0.1377], ["Mo", 0.6415, 0.1539, 0.0664], ["Se", 0.308, 0.8186, 0.9994], ["Se", 0.3075, 0.8206, 0.1377], ["Mo", 0.8081, 0.4868, 0.0667], ["Se", 0.4736, 0.1529, 0.9972], ["Se", 0.4744, 0.1547, 0.1352], ["Mo", 0.9754, 0.8203, 0.0668], ["Se", 0.6425, 0.4879, 0.9968], ["Se", 0.6419, 0.486, 0.1368], ["Mo", 0.9745, 0.3198, 0.066], ["Se", 0.6398, 0.9862, 0.9971], ["Se", 0.6439, 0.9895, 0.1369], ["O", 0.3911, 0.2784, 0.6932], ["O", 0.889, 0.9237, 0.3125], ["O", 0.7734, 0.7534, 0.3831], ["O", 0.5407, 0.741, 0.3881], ["O", 0.1519, 0.6756, 0.8832], ["Hf", 0.6335, 0.2877, 0.5693], ["O", 0.9201, 0.8225, 0.6188], ["Hf", 0.4195, 0.8249, 0.3799], ["O", 0.7489, 0.0097, 0.4284], ["O", 0.3735, 0.572, 0.8838], ["O", 0.5921, 0.1982, 0.4905], ["Hf", 0.3419, 0.4474, 0.5224], ["O", 0.9734, 0.7654, 0.5247], ["Hf", 0.4739, 0.0445, 0.811], ["O", 0.0987, 0.9338, 0.416], ["Hf", 0.5331, 0.7869, 0.6012], ["Hf", 0.7837, 0.631, 0.6573], ["Hf", 0.2963, 0.1964, 0.6085], ["N", 0.4157, 0.4396, 0.4419], ["Hf", 0.9188, 0.4523, 0.6942], ["N", 0.8675, 0.2216, 0.49], ["Hf", 0.8405, 0.5937, 0.4792], ["O", 0.9375, 0.2771, 0.6854], ["Hf", 0.6071, 0.6203, 0.4294], ["Hf", 0.3075, 0.755, 0.5089], ["O", 0.2261, 0.8264, 0.673], ["O", 0.0811, 0.4159, 0.3633], ["Hf", 0.216, 0.3669, 0.4022], ["N", 0.9393, 0.6012, 0.6381], ["O", 0.5937, 0.163, 0.8712], ["Hf", 0.7811, 0.1144, 0.6464], ["O", 0.7356, 0.8172, 0.8093], ["Hf", 0.5918, 0.3006, 0.7051], ["O", 0.6727, 0.4788, 0.429], ["O", 0.274, 0.0057, 0.8092], ["O", 0.6086, 0.444, 0.6409], ["O", 0.4597, 0.0811, 0.7224], ["O", 0.7452, 0.2971, 0.7533], ["Hf", 0.97, 0.8201, 0.3557], ["O", 0.4141, 0.6656, 0.6647], ["O", 0.4043, 0.857, 0.5813], ["O", 0.1255, 0.9975, 0.7277], ["O", 0.3152, 0.124, 0.4543], ["O", 0.2402, 0.6942, 0.4273], ["O", 0.7245, 0.2367, 0.3807], ["O", 0.9654, 0.9862, 0.5041], ["O", 0.0264, 0.3097, 0.5792], ["Hf", 0.2755, 0.0782, 0.3709], ["O", 0.3009, 0.8053, 0.7782], ["Hf", 0.9601, 0.973, 0.6776], ["O", 0.4612, 0.1541, 0.6184], ["O", 0.4082, 0.6466, 0.5357], ["O", 0.7671, 0.515, 0.7284], ["O", 0.7343, 0.3041, 0.6486], ["Hf", 0.9931, 0.4256, 0.5219], ["O", 0.51, 0.2604, 0.79], ["O", 0.9559, 0.6669, 0.4089], ["O", 0.6698, 0.896, 0.5386], ["O", 0.2214, 0.5394, 0.8001], ["O", 0.4722, 0.9018, 0.4599], ["O", 0.4614, 0.7123, 0.781], ["O", 0.0897, 0.2343, 0.2529], ["O", 0.8151, 0.4455, 0.5357], ["Hf", 0.3942, 0.5014, 0.7998], ["N", 0.3157, 0.395, 0.6076], ["Hf", 0.0791, 0.5928, 0.3796], ["O", 0.1811, 0.9901, 0.593], ["Hf", 0.7206, 0.3279, 0.8327], ["O", 0.8325, 0.7731, 0.7184], ["N", 0.167, 0.4068, 0.4854], ["O", 0.2283, 0.8708, 0.5157], ["Hf", 0.1328, 0.3469, 0.6516], ["O", 0.8667, 0.1245, 0.333], ["Hf", 0.3041, 0.1741, 0.7654], ["Hf", 0.1445, 0.8423, 0.7574], ["O", 0.2461, 0.24, 0.3492], ["Hf", 0.6648, 0.0576, 0.4946], ["O", 0.4789, 0.2276, 0.3692], ["Hf", 0.4218, 0.9724, 0.6505], ["Hf", 0.1514, 0.9892, 0.5008], ["N", 0.5869, 0.942, 0.6669], ["O", 0.0536, 0.6041, 0.7528], ["Hf", 0.3214, 0.7087, 0.8505], ["Hf", 0.2622, 0.6314, 0.7245], ["O", 0.6384, 0.6878, 0.6219], ["Hf", 0.8969, 0.2495, 0.4017], ["O", 0.373, 0.9717, 0.3538], ["Hf", 0.7323, 0.9169, 0.3586], ["O", 0.5596, 0.5538, 0.7426], ["O", 0.268, 0.6785, 0.3262], ["O", 0.8697, 0.0206, 0.6096], ["O", 0.1213, 0.5173, 0.6678], ["O", 0.2033, 0.1913, 0.533], ["O", 0.615, 0.0016, 0.7884], ["Hf", 0.4639, 0.5083, 0.6653], ["Hf", 0.0837, 0.7645, 0.594], ["O", 0.2861, 0.3017, 0.8113], ["O", 0.1263, 0.9894, 0.3123], ["Hf", 0.6371, 0.878, 0.746], ["Hf", 0.0282, 0.1885, 0.5032], ["Hf", 0.8193, 0.8425, 0.5487], ["Hf", 0.5012, 0.2999, 0.4518], ["N", 0.0494, 0.1871, 0.4162], ["N", 0.7132, 0.6731, 0.5005], ["O", 0.6136, 0.2062, 0.2577], ["O", 0.4375, 0.903, 0.8777], ["O", 0.5819, 0.9526, 0.3298], ["O", 0.4823, 0.3268, 0.5384], ["O", 0.677, 0.1263, 0.5764], ["Hf", 0.7533, 0.6458, 0.7894], ["Hf", 0.9934, 0.5814, 0.8353], ["O", 0.7902, 0.5293, 0.8459], ["Hf", 0.044, 0.1224, 0.3201], ["O", 0.9094, 0.3879, 0.8501], ["O", 0.8281, 0.0107, 0.7158], ["O", 0.5771, 0.5548, 0.8438], ["O", 0.1238, 0.1642, 0.6574], ["O", 0.1219, 0.6243, 0.5489], ["O", 0.2937, 0.4536, 0.7184], ["O", 0.9773, 0.7502, 0.805], ["O", 0.031, 0.6946, 0.3122], ["Hf", 0.5728, 0.1342, 0.3323], ["O", 0.9585, 0.4622, 0.4409], ["H", 0.5834, 0.2084, 0.2202], ["H", 0.0859, 0.7299, 0.2791], ["H", 0.026, 0.2586, 0.2388], ["H", 0.2756, 0.667, 0.2866], ["H", 0.3085, 0.5037, 0.9087], ["H", 0.5819, 0.5464, 0.8839], ["H", 0.5037, 0.954, 0.9062], ["H", 0.6909, 0.807, 0.8449]]}, "structure_after_r2scan": {"lattice_angstrom": [[11.46, 0.0, 0.0], [-5.73, 9.924, 0.0], [0.0, 0.0, 23.751]], "sites_fractional": [["Mo", 0.0941, 0.6897, 0.0731], ["Se", 0.7597, 0.3562, 0.0022], ["Se", 0.7605, 0.3583, 0.1425], ["Mo", 0.26, 0.023, 0.0733], ["Se", 0.9287, 0.69, 0.0022], ["Se", 0.927, 0.69, 0.1425], ["Mo", 0.0932, 0.1895, 0.073], ["Se", 0.7605, 0.8562, 0.0025], ["Se", 0.7619, 0.8571, 0.1428], ["Mo", 0.261, 0.5229, 0.0739], ["Se", 0.9267, 0.1898, 0.0025], ["Se", 0.9252, 0.1895, 0.1421], ["Mo", 0.4266, 0.8571, 0.0742], ["Se", 0.0942, 0.5219, 0.0041], ["Se", 0.093, 0.5221, 0.1433], ["Mo", 0.4273, 0.3565, 0.0728], ["Se", 0.0946, 0.0237, 0.0026], ["Se", 0.0929, 0.0233, 0.1429], ["Mo", 0.5945, 0.6906, 0.0731], ["Se", 0.2599, 0.3562, 0.0036], ["Se", 0.2609, 0.3555, 0.1431], ["Mo", 0.7603, 0.0226, 0.0727], ["Se", 0.4268, 0.6914, 0.0043], ["Se", 0.428, 0.6901, 0.1439], ["Mo", 0.5938, 0.1908, 0.0731], ["Se", 0.2606, 0.8567, 0.0033], ["Se", 0.2591, 0.8564, 0.1438], ["Mo", 0.761, 0.5237, 0.0721], ["Se", 0.4266, 0.1893, 0.003], ["Se", 0.4268, 0.1902, 0.1433], ["Mo", 0.9277, 0.8567, 0.0723], ["Se", 0.5934, 0.5236, 0.0026], ["Se", 0.5946, 0.5234, 0.1425], ["Mo", 0.9258, 0.3559, 0.0728], ["Se", 0.5932, 0.0234, 0.0039], ["Se", 0.5947, 0.0242, 0.1432], ["O", 0.4086, 0.2765, 0.69], ["O", 0.9023, 0.9124, 0.3098], ["O", 0.7871, 0.7332, 0.3768], ["O", 0.5518, 0.7241, 0.386], ["O", 0.153, 0.6522, 0.8856], ["Hf", 0.652, 0.2844, 0.5668], ["O", 0.9424, 0.8253, 0.6124], ["Hf", 0.4331, 0.8088, 0.3767], ["O", 0.7694, 0.9787, 0.4315], ["O", 0.3761, 0.5493, 0.884], ["O", 0.5999, 0.1935, 0.4898], ["Hf", 0.3689, 0.4583, 0.5215], ["O", 0.9943, 0.7565, 0.5193], ["Hf", 0.4679, 0.0182, 0.8135], ["O", 0.1102, 0.922, 0.4049], ["Hf", 0.5432, 0.7913, 0.601], ["Hf", 0.804, 0.6294, 0.652], ["Hf", 0.3226, 0.1921, 0.606], ["N", 0.4319, 0.4305, 0.4409], ["Hf", 0.9351, 0.4454, 0.6924], ["N", 0.89, 0.2128, 0.4891], ["Hf", 0.857, 0.5839, 0.4751], ["O", 0.9539, 0.2682, 0.6839], ["Hf", 0.6234, 0.607, 0.4256], ["Hf", 0.3252, 0.7611, 0.506], ["O", 0.2412, 0.7926, 0.6856], ["O", 0.101, 0.4027, 0.3625], ["Hf", 0.2321, 0.3522, 0.402], ["N", 0.9591, 0.5985, 0.635], ["O", 0.588, 0.1477, 0.8706], ["Hf", 0.7953, 0.1129, 0.6418], ["O", 0.7343, 0.8025, 0.8001], ["Hf", 0.6082, 0.2981, 0.7002], ["O", 0.6858, 0.4638, 0.4278], ["O", 0.278, 0.0014, 0.8125], ["O", 0.6268, 0.4444, 0.6354], ["O", 0.444, 0.0615, 0.7252], ["O", 0.761, 0.2919, 0.749], ["Hf", 0.9819, 0.8016, 0.3462], ["O", 0.4332, 0.6647, 0.6645], ["O", 0.4, 0.843, 0.5838], ["O", 0.134, 0.9872, 0.7284], ["O", 0.3184, 0.1169, 0.4454], ["O", 0.2513, 0.6887, 0.4255], ["O", 0.7135, 0.1673, 0.4015], ["O", 0.9682, 0.9688, 0.4976], ["O", 0.0456, 0.3096, 0.5792], ["Hf", 0.2933, 0.0691, 0.3619], ["O", 0.3042, 0.7982, 0.7881], ["Hf", 0.9747, 0.9678, 0.6742], ["O", 0.497, 0.166, 0.6231], ["O", 0.423, 0.6515, 0.5328], ["O", 0.7791, 0.5089, 0.7223], ["O", 0.757, 0.3025, 0.6449], ["Hf", 0.0122, 0.419, 0.5202], ["O", 0.5294, 0.2608, 0.7851], ["O", 0.9736, 0.6566, 0.4044], ["O", 0.679, 0.8927, 0.5382], ["O", 0.2358, 0.5323, 0.7973], ["O", 0.4866, 0.8957, 0.4551], ["O", 0.4685, 0.7081, 0.7768], ["O", 0.0876, 0.2157, 0.2498], ["O", 0.8328, 0.4402, 0.5324], ["Hf", 0.4108, 0.4988, 0.7962], ["N", 0.331, 0.3882, 0.6038], ["Hf", 0.0951, 0.5797, 0.3764], ["O", 0.242, 0.9744, 0.616], ["Hf", 0.7206, 0.3071, 0.8286], ["O", 0.8619, 0.7684, 0.7144], ["N", 0.1862, 0.3921, 0.4866], ["O", 0.2473, 0.8803, 0.515], ["Hf", 0.1519, 0.3404, 0.6527], ["O", 0.8787, 0.1115, 0.334], ["Hf", 0.3214, 0.1663, 0.7618], ["Hf", 0.1503, 0.8342, 0.7614], ["O", 0.2582, 0.2273, 0.3447], ["Hf", 0.6836, 0.0609, 0.486], ["O", 0.4992, 0.2163, 0.3666], ["Hf", 0.4071, 0.9653, 0.6501], ["Hf", 0.1485, 0.9683, 0.4865], ["N", 0.5963, 0.9464, 0.6631], ["O", 0.0554, 0.5866, 0.7555], ["Hf", 0.3223, 0.6878, 0.8532], ["Hf", 0.2776, 0.6371, 0.7227], ["O", 0.6566, 0.6924, 0.6187], ["Hf", 0.9193, 0.2368, 0.4024], ["O", 0.3909, 0.9593, 0.3486], ["Hf", 0.7464, 0.9011, 0.3588], ["O", 0.5753, 0.5475, 0.7391], ["O", 0.2821, 0.6615, 0.3241], ["O", 0.8933, 0.0271, 0.604], ["O", 0.1368, 0.5096, 0.6684], ["O", 0.1972, 0.1351, 0.5379], ["O", 0.6207, 0.9996, 0.785], ["Hf", 0.4814, 0.5069, 0.6621], ["Hf", 0.1008, 0.7585, 0.5901], ["O", 0.3115, 0.3002, 0.8073], ["O", 0.1406, 0.9766, 0.3044], ["Hf", 0.6412, 0.8763, 0.7414], ["Hf", 0.0426, 0.1753, 0.5081], ["Hf", 0.8221, 0.8363, 0.5453], ["Hf", 0.5066, 0.2865, 0.4501], ["N", 0.0656, 0.1754, 0.4173], ["N", 0.7291, 0.6635, 0.4972], ["O", 0.675, 0.2121, 0.2674], ["O", 0.4504, 0.8807, 0.8802], ["O", 0.5973, 0.9356, 0.3284], ["O", 0.4809, 0.3073, 0.5379], ["O", 0.7, 0.1295, 0.5695], ["Hf", 0.7678, 0.6385, 0.7844], ["Hf", 0.9933, 0.5626, 0.8365], ["O", 0.7867, 0.5075, 0.84], ["Hf", 0.0552, 0.1085, 0.3179], ["O", 0.9087, 0.3707, 0.8522], ["O", 0.8341, 0.9976, 0.7097], ["O", 0.6004, 0.5855, 0.8434], ["O", 0.1428, 0.1565, 0.6554], ["O", 0.1388, 0.6219, 0.5432], ["O", 0.3117, 0.4482, 0.7149], ["O", 0.9834, 0.7381, 0.8084], ["O", 0.0509, 0.6783, 0.3068], ["Hf", 0.5929, 0.1166, 0.3371], ["O", 0.9722, 0.4471, 0.4374], ["H", 0.6417, 0.2378, 0.2361], ["H", 0.1137, 0.7164, 0.276], ["H", 0.0147, 0.2315, 0.2405], ["H", 0.2892, 0.638, 0.2858], ["H", 0.3051, 0.4757, 0.905], ["H", 0.5921, 0.5335, 0.8776], ["H", 0.5184, 0.935, 0.9076], ["H", 0.67, 0.7616, 0.8318]]}, "definitions": "The barrier for holes is the channel's valence edge less the insulator's, and that for electrons is the insulator's conduction edge less the channel's. By our own rule, the glass's valence edge passes over one filled level for every 20 anions, which in oxides usually puts it 0.2 to 0.7 eV under the highest, and with nitrogen can put it further. Its conduction edge passes over up to as many empty levels that are spread over fewer than ten atoms.", "run_times": ["r²SCAN and HSE06 on the channel in our DFT code, 2 runs (3 to 12 atoms): 10 to 58 s each on 16 vCPUs (AMD EPYC).", "melt, quench and vibrations of the glass with PET-MAD, 6 runs (99 atoms): 1,754 to 2,446 s each on 4 vCPUs (AMD EPYC).", "r²SCAN relaxation of the glass in our DFT code, 6 runs (99 atoms): 129 to 827 s each on 16 vCPUs (AMD EPYC, Intel Xeon).", "levels of the glass in our DFT code, once with HSE06 and twice with dielectric-dependent PBE0, 6 runs (99 atoms): 423 to 873 s each on 16 vCPUs (AMD EPYC, Intel Xeon).", "melt and quench of the film with PET-MAD, 16 runs (131 atoms): 1,026 to 1,591 s each on 4 vCPUs (AMD EPYC, Intel Xeon).", "relaxation of the sheet on the film with PET-MAD and D3, 16 runs (167 atoms): 233 to 711 s each on 4 vCPUs (AMD EPYC, Intel Xeon).", "r²SCAN+rVV10 relaxation of the stack in our DFT code, 16 runs (167 atoms): 104 to 283 s each on 16 vCPUs (AMD EPYC, Intel Xeon)."]}